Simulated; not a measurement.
{"property": "binding energies and charge levels of a defect pair", "host": "monoclinic HfO₂", "formula": "HfO2", "space_group": "P2_1/c", "defect": "In on a site of Hf next to La on a site of Hf", "symbol": "In_Hf–La_Hf", "method": "The defects' values and the gaps are calculated by DFT, and not measured. The main ones are the hybrid HSE06's, with PBE0's and r²SCAN's beside them where those were obtained. The program is the DFT code, a plane-wave PAW code, at 420 eV, with one mean-value k-point in each supercell. In every functional the cell is held at r²SCAN's lattice, and the host's sites and the distances between them are r²SCAN's. At each charge r²SCAN relaxed many starts in the small cell (sites, bonds made or broken, spins and random moves), and the best of those in the main cell. HSE06 then relaxed the best few at the charges that might be stable, with further starts where a carrier might settle on one atom. PBE0, whose gap is wider, relaxed HSE06's lowest states again. Charged cells have Kumagai and Oba's correction (Phys. Rev. B 89, 195205), by our own code, with the static permittivity. Band edges are the perfect crystal's in the same functional, a hybrid's from a coarse mesh plus r²SCAN's change to a fine one, and they aren't shifted to the measured gap. As a check of the size, r²SCAN's lowest structures were relaxed again in the large cell. There is no spin–orbit coupling, dispersion term or vibrational energy. Each run's spin is collinear and fixed. Open shells with no net spin were tried only on dangling bonds in a covalent crystal, or where some moments had turned over by themselves. Holes on separate anions were mostly tried only with parallel spins, so their net spin is undecided.", "known_error": "Against 60 measured levels of pairs, most of them in Si and none a deep one in an oxide, this method's HSE06 missed by 0.09 eV on average and by at most 0.42, so close levels or spins may be in the wrong order, and 14 of the 60 came out metastable or at or beyond a band's edge. Against 18 measured binding energies HSE06 missed by 0.21 eV on average and by at most 0.74, nearly always binding too strongly. Other functionals' values weren't checked against measurements. Levels in wide-gap oxides and nitrides are probably less sure, since they move with the share of exact exchange. The large cell moved about 95% of r²SCAN's levels and bindings by 0.09 eV or less, though it tends to move a layered host's further. Searching 61 defects again, with three times the random moves, found a lower state in HSE06 for 5 of them, by 0.2 to 0.5 eV, and at 7 of 183 stable charges.", "definitions": "The two parts are nearest neighbours of their kinds of site, and an interstitial lies beside its partner or on an atom beside it. A binding energy is the separate parts' energy less the pair's, so it's positive where they attract. At a fixed charge the parts share it in the cheapest way that their counted states allow, which may leave a hole (h⁺) or an electron (e⁻) to the crystal. At a given Fermi level each has its own stable charge, and electrons come and go at that level. A neutral defect is the lowest of its neutral state and its charged ones with their carriers given to the crystal, at the band's edge or self-trapped. Each charge has the lowest sites, shape and spin that were found for it, so a level may join states on unlike sites. Levels are thermodynamic. Stable charges, structures and unlabelled values are HSE06's. A level at or just beyond an edge is of a localised state, and may lie inside the real gap, above all where HSE06's is too narrow. Another functional's values are for the same charges, from its own valence band, and may lie outside its own gap. They're left out where no such state was obtained in it, or its lowest isn't counted. A state isn't counted if a carrier has over 30% of its weight spread on the far half of the atoms, so shallow, hydrogen-like levels are missing, and such a donor or acceptor shows as charged across the gap. Nor is one in which the host breaks down at an extreme charge, by joining its anions with more holes than the parts bring or by further atoms leaving their sites, though most that have a milder charge's shape do count, as do most pairs with v_O at +2. Such states weren't searched in full. A state's energy is its cell's less the perfect cell's, with its electrons exchanged at the valence band's top and no reservoir for its atoms. Its nearest atoms are in Å from its middle. An atom's moment is the spin in its share of the cell, which can be a neighbour's dangling bond's. A small v is a vacancy.", "notes_with_values_in_HSE06_unless_they_name_another_method": ["Some of these results are doubtful; see the notes after them."], "band_gap_eV": {"HSE06": 5.69, "PBE0": 6.45, "r2SCAN": 4.59}, "binding_energies": {"at_fixed_charge": [{"reaction": "In_Hf(+1) + La_Hf(+1) → In_Hf–La_Hf(+2)", "doubt": "Undecided, since in HSE06 it would move by -0.9 eV with the rearranged states that aren't counted.", "binding_eV": {"HSE06": 0.99, "PBE0": 1.0}}, {"reaction": "In_Hf(+1) + La_Hf(0) → In_Hf–La_Hf(+1)", "doubt": "Undecided, since in HSE06 it would move by -0.7 eV with the rearranged states that aren't counted.", "binding_eV": {"HSE06": 1.13}}, {"reaction": "In_Hf(0) + La_Hf(0) → In_Hf–La_Hf(0)", "binding_eV": {"HSE06": 1.23, "PBE0": 1.25, "r2SCAN": 0.72, "r2SCAN_in_the_large_cell": 0.76}}, {"reaction": "In_Hf(-1) + La_Hf(-1) → In_Hf–La_Hf(-2)", "binding_eV": {"HSE06": -0.09, "PBE0": -0.09, "r2SCAN": -0.09, "r2SCAN_in_the_large_cell": -0.1}}], "by_fermi_level_in_HSE06": [{"fermi_level": "the host's own trapped hole's", "reaction": "In_Hf(+1) + La_Hf(+2) + e⁻ → In_Hf–La_Hf(+2)", "doubt": "Undecided, since in HSE06 it would move by -1.1 eV with the rearranged states that aren't counted.", "binding_eV": {"HSE06": 0.89}}, {"fermi_level": "mid-gap", "reaction": "In_Hf(-1) + La_Hf(-1) → In_Hf–La_Hf(-2)", "binding_eV": {"HSE06": -0.09}}, {"fermi_level": "the conduction band's bottom", "reaction": "In_Hf(-1) + La_Hf(-1) → In_Hf–La_Hf(-2)", "binding_eV": {"HSE06": -0.09}}], "between_neutral_defects_in_HSE06": {"binding_eV": {"HSE06": 1.23}, "with_their_carriers_in_the_crystal": []}, "further_apart_in_r2SCAN": {"charge": -2, "about": "Some pairings beyond nearest neighbours, on the nearest pair's kinds of site, each relaxed once at its spin, with no search. A negative energy means that it's bound more strongly.", "pairings": [{"sites_apart_Å": 4.54, "energy_above_the_nearest_pair_eV": {"r2SCAN": 0.01}}]}}, "stable_charges_in_HSE06": [2, 1, 0, -2], "charge_transition_levels": [{"transition": "(+2/+1)", "above_valence_band_eV": {"HSE06": 0.21, "r2SCAN": -0.25}, "below_conduction_band_in_HSE06_eV": 5.48}, {"transition": "(+1/0)", "above_valence_band_eV": {"HSE06": 0.24, "r2SCAN": -0.56}, "below_conduction_band_in_HSE06_eV": 5.44}, {"transition": "(0/-2)", "above_valence_band_eV": {"HSE06": 1.32, "PBE0": 1.7, "r2SCAN": 0.52, "r2SCAN_in_the_large_cell": 0.55}, "below_conduction_band_in_HSE06_eV": 4.37}], "levels_of_metastable_charges_between": [{"transition": "(0/-1)", "above_valence_band_eV": {"HSE06": 1.34, "PBE0": 1.73, "r2SCAN": 0.37, "r2SCAN_in_the_large_cell": 0.39}, "below_conduction_band_in_HSE06_eV": 4.35}, {"transition": "(-1/-2)", "above_valence_band_eV": {"HSE06": 1.29, "PBE0": 1.68, "r2SCAN": 0.68, "r2SCAN_in_the_large_cell": 0.7}, "below_conduction_band_in_HSE06_eV": 4.39}], "parts_alone": {"In_Hf": {"stable_charges_in_HSE06": [1, 0, -1], "charge_transition_levels": [{"transition": "(+1/0)", "above_valence_band_eV": {"HSE06": 0.35, "PBE0": 0.73}, "below_conduction_band_in_HSE06_eV": 5.34}, {"transition": "(0/-1)", "above_valence_band_eV": {"HSE06": 0.57, "PBE0": 0.95, "r2SCAN": 0.09, "r2SCAN_in_the_large_cell": 0.07}, "below_conduction_band_in_HSE06_eV": 5.11}]}, "La_Hf": {"stable_charges_in_HSE06": [2, 1, 0, -1], "charge_transition_levels": [{"transition": "(+2/+1)", "above_valence_band_eV": {"HSE06": 0.21, "PBE0": 0.59}, "below_conduction_band_in_HSE06_eV": 5.48}, {"transition": "(+1/0)", "above_valence_band_eV": {"HSE06": 0.35, "PBE0": 0.73}, "below_conduction_band_in_HSE06_eV": 5.34}, {"transition": "(0/-1)", "above_valence_band_eV": {"HSE06": 0.74, "PBE0": 1.12, "r2SCAN": 0.15, "r2SCAN_in_the_large_cell": 0.17}, "below_conduction_band_in_HSE06_eV": 4.95}]}}, "states": [{"method": "HSE06", "charge": 2, "stable_for_fermi_levels_eV": [0.0, 0.21], "net_spin_μB": 2, "structure": "One In lies on a 7-fold site of Hf, with 7 O at 2.04 to 2.54 Å. One La lies on a 7-fold site of Hf, with 7 O at 2.21 to 3.05 Å. Those two atoms are 3.40 Å apart. Of the host's other atoms, these have drawn together: O–O from 2.79 to 1.45 Å. Its largest moments, in μB, are 0.80 on O, 0.61 on O, 0.34 on O and 0.12 on O.", "energy_eV": {"HSE06": 19598.535}, "of_which_Kumagai_Oba_correction_eV": 0.105, "nearest_atoms": ["In 1.14 -1.26 0.10", "La -1.14 1.26 -0.10", "O 2.82 -2.30 0.62", "O 2.19 0.44 -0.53", "O 0.36 -2.69 -1.23", "O -0.19 -0.18 1.45", "O -3.14 0.47 -0.62", "O -0.04 -0.16 -1.56", "O -0.08 -2.79 1.44", "O -0.04 2.60 1.55", "O 0.38 2.68 -1.28", "O -2.29 3.34 0.26", "O 2.01 -0.25 2.27", "O -1.89 2.11 -2.93", "O -1.77 2.58 -4.30", "O -2.85 5.48 -0.44"], "next_state_found": {"method": "HSE06", "higher_by_eV": {"HSE06": 0.12}, "net_spin_μB": 2, "structure": "One In lies on a 7-fold site of Hf, with 7 O at 2.04 to 2.54 Å. One La lies on a 7-fold site of Hf, with 7 O at 2.21 to 3.07 Å. Those two atoms are 3.45 Å apart. Of the host's other atoms, these have drawn together: O–O from 2.79 to 1.45 Å. Its largest moments, in μB, are 0.83 on O, 0.81 on O and 0.12 on O."}}, {"method": "HSE06", "charge": 1, "stable_for_fermi_levels_eV": [0.21, 0.24], "net_spin_μB": 1, "structure": "One O lies between the sites, with 1 O at 1.46 Å, 1 In at 2.11 Å, 2 Hf at 2.12 to 2.79 Å and 1 La at 2.76 Å. One In lies 0.41 Å from a 7-fold site of Hf, with 6 O at 2.04 to 2.30 Å. One La lies 0.34 Å from a 7-fold site of Hf, with 8 O at 2.28 to 3.13 Å. A 3-fold site of O is empty, 1.05 Å from the O, 2.39 Å from the In and 1.75 Å from the La. Its largest moments, in μB, are 0.51 on O and 0.42 on O.", "energy_eV": {"HSE06": 19598.744}, "of_which_Kumagai_Oba_correction_eV": 0.003, "nearest_atoms": ["O -0.82 0.12 -0.56", "In -1.00 -1.57 0.69", "La 1.64 1.17 0.12", "O -2.08 0.00 -1.28", "O 0.94 -2.22 0.69", "O -2.19 -2.90 1.73", "Hf -0.57 1.03 -2.45", "O -0.07 -0.40 2.22", "O -1.73 -2.68 -0.98", "O 2.71 -0.23 1.56", "O -2.61 -0.12 1.48", "O 0.76 3.28 0.57", "O 1.09 1.99 -2.01", "O 3.02 -0.28 -1.18", "O 2.98 2.44 1.72", "O 3.46 2.49 -0.99", "O -1.65 2.54 -1.00", "Hf -3.22 1.39 0.06", "O 0.61 -0.57 -2.88", "O 0.22 5.38 -0.20"], "next_state_found": {"method": "HSE06", "higher_by_eV": {"HSE06": 0.08}, "net_spin_μB": 1, "structure": "One In lies on a 7-fold site of Hf, with 7 O at 2.05 to 2.55 Å. One La lies on a 7-fold site of Hf, with 7 O at 2.22 to 3.06 Å. Those two atoms are 3.41 Å apart. Of the host's other atoms, these have drawn together: O–O from 2.79 to 1.45 Å. Its largest moments, in μB, are 0.80 on O and 0.12 on O."}}, {"method": "HSE06", "charge": 0, "stable_for_fermi_levels_eV": [0.24, 1.32], "net_spin_μB": 0, "structure": "One O lies between the sites, with 1 O at 1.46 Å, 1 In at 2.10 Å, 2 Hf at 2.12 to 2.77 Å and 1 La at 2.76 Å. One In lies 0.41 Å from a 7-fold site of Hf, with 6 O at 2.04 to 2.29 Å. One La lies 0.36 Å from a 7-fold site of Hf, with 8 O at 2.21 to 3.10 Å. A 3-fold site of O is empty, 1.07 Å from the O, 2.39 Å from the In and 1.73 Å from the La.", "energy_eV": {"HSE06": 19598.987}, "of_which_Kumagai_Oba_correction_eV": 0, "nearest_atoms": ["O -0.83 0.12 -0.56", "In -0.99 -1.56 0.70", "La 1.64 1.15 0.12", "O -2.09 0.01 -1.28", "O 0.94 -2.21 0.69", "O -2.18 -2.90 1.72", "Hf -0.57 1.04 -2.45", "O -1.72 -2.67 -0.98", "O -0.05 -0.38 2.22", "O 0.67 3.02 0.78", "O 2.73 -0.24 1.57", "O -2.60 -0.12 1.47", "O 1.09 2.01 -2.02", "O 3.06 -0.30 -1.20", "O 3.03 2.43 1.73", "O 3.47 2.49 -1.00", "O -1.63 2.56 -1.01", "Hf -3.20 1.41 0.07", "O 0.62 -0.56 -2.87"], "next_state_found": {"method": "HSE06", "higher_by_eV": {"HSE06": 0.23}, "net_spin_μB": 0, "structure": "One In lies on a 7-fold site of Hf, with 7 O at 2.05 to 2.51 Å. One La lies on a 7-fold site of Hf, with 7 O at 2.24 to 2.45 Å. Those two atoms are 3.47 Å apart. Of the host's other atoms, these have drawn together: O–O from 2.79 to 1.45 Å. Of the host's other atoms, these have drawn apart: Hf–O from 2.14 to 3.19 Å."}}, {"method": "HSE06", "charge": -1, "stable_for_fermi_levels_eV": null, "net_spin_μB": 1, "structure": "One In lies on a 7-fold site of Hf, with 6 O at 2.07 to 2.25 Å. One La lies on a 7-fold site of Hf, with 7 O at 2.23 to 2.48 Å. Those two atoms are 3.82 Å apart. Its largest moments, in μB, are 0.48 on O and 0.47 on O.", "energy_eV": {"HSE06": 19600.326}, "of_which_Kumagai_Oba_correction_eV": 0.181}, {"method": "HSE06", "charge": -2, "stable_for_fermi_levels_eV": [1.32, 5.69], "net_spin_μB": 0, "structure": "One In lies on a 7-fold site of Hf, with 7 O at 2.04 to 2.63 Å. One La lies on a 7-fold site of Hf, with 7 O at 2.22 to 2.47 Å. Those two atoms are 3.84 Å apart.", "energy_eV": {"HSE06": 19601.62}, "of_which_Kumagai_Oba_correction_eV": 0.56, "nearest_atoms": ["In -1.40 -1.29 0.21", "La 1.40 1.29 -0.21", "O -0.57 0.37 -0.63", "O 0.45 -2.25 0.46", "O -2.10 -2.66 -1.29", "O -2.53 -2.79 1.38", "O -0.58 -0.49 2.12", "O -3.01 -0.06 1.18", "O 0.31 3.15 0.48", "O 2.30 -0.21 1.31", "O 0.68 2.08 -2.35", "O 2.72 -0.28 -1.52", "O 3.16 2.59 -1.34", "O 2.70 2.53 1.48", "O -2.77 -0.05 -1.65"], "next_state_found": {"method": "HSE06", "higher_by_eV": {"HSE06": 0.04}, "net_spin_μB": 0, "structure": "One La lies on a 7-fold site of Hf, with 7 O at 2.23 to 2.44 Å. One In lies on a 7-fold site of Hf, with 7 O at 2.10 to 2.49 Å. Those two atoms are 3.98 Å apart."}}, {"method": "HSE06", "charge": -3, "stable_for_fermi_levels_eV": null, "net_spin_μB": 1, "structure": "One In lies on a 7-fold site of Hf, with 7 O at 2.14 to 2.53 Å. One La lies on a 7-fold site of Hf, with 7 O at 2.25 to 2.45 Å. Those two atoms are 3.40 Å apart. Its largest moments, in μB, are 0.41 on In.", "energy_eV": {"HSE06": 19607.786}, "of_which_Kumagai_Oba_correction_eV": 1.12}, {"method": "HSE06", "charge": -4, "stable_for_fermi_levels_eV": null, "net_spin_μB": 0, "structure": "One In lies on a 7-fold site of Hf, with 7 O at 2.22 to 2.67 Å. One La lies on a 7-fold site of Hf, with 7 O at 2.25 to 2.49 Å. Those two atoms are 3.24 Å apart.", "energy_eV": {"HSE06": 19613.529}, "of_which_Kumagai_Oba_correction_eV": 1.852}, {"method": "HSE06", "charge": -6, "stable_for_fermi_levels_eV": null, "net_spin_μB": 0, "structure": "One In lies on a 7-fold site of Hf, with 6 O at 2.16 to 2.63 Å. One La lies on a 7-fold site of Hf, with 7 O at 2.26 to 2.48 Å. Those two atoms are 4.09 Å apart.", "energy_eV": {"HSE06": 19626.629}, "of_which_Kumagai_Oba_correction_eV": 3.623}], "search": {"charges_tried": [-6, -5, -4, -3, -2, -1, 0, 1, 2], "r2SCAN_relaxations_in_the_small_cell": 547, "r2SCAN_relaxations_in_the_main_cell": 51, "HSE06_relaxations": 41}, "host_crystal": {"lattice": "relaxed in r²SCAN", "primitive_cell_Å": ["5.1140 0.0000 -0.0063", "0.0000 5.1815 0.0000", "-0.8642 0.0000 5.2243"], "atoms_Å": ["Hf 0.8923 0.2168 1.5230", "Hf 3.3574 4.9648 3.6950", "Hf 3.7896 2.8075 1.0828", "Hf 0.4602 2.3740 4.1351", "O -0.1845 3.8465 2.7241", "O 4.4343 1.3350 2.4938", "O 4.0022 1.2557 5.1060", "O 0.2476 3.9258 0.1120", "O 1.6318 0.8613 3.4243", "O 2.6180 4.3202 1.7937", "O 2.1859 3.4521 4.4058", "O 2.0639 1.7294 0.8121"], "static_permittivity_in_r2SCAN_xx_yy_zz": [19.8, 18.3, 15.0], "supercells": {"small": {"atoms": 96, "nearest_image_Å": 10.6}, "main": {"atoms": 144, "nearest_image_Å": 12.4, "matrix": [[-1, 2, -1], [1, 2, 1], [2, -1, -1]], "k_point": [0.23, -0.23, -0.208]}, "large": {"atoms": 288, "nearest_image_Å": 15.9}}}, "notes_on_the_results": {"notes_with_values_in_HSE06_unless_they_name_another_method": ["In_Hf–La_Hf(+2) has more bonds between the host's anions than at -2, so its further holes may be held by the rearranged host as much as by the defect.", "In_Hf–La_Hf(+1) has more of the host's atoms off their sites than at -2, so its further carriers may be held by the rearranged host as much as by the defect.", "In_Hf–La_Hf(+1) wasn't searched in full, and its shape wasn't carried to further charges.", "In_Hf–La_Hf(0) has more of the host's atoms off their sites than at -2, so its further carriers may be held by the rearranged host as much as by the defect.", "In_Hf–La_Hf(-4) has a state in which atoms of the host have left their sites, which isn't counted, whether the host or a guest holds the further electrons. It would lie under the more positive charges for a Fermi level above 5.62 eV.", "In_Hf–La_Hf(+2) has a state in which atoms of the host have joined or left their sites to take the further holes, which isn't counted. It would lie under the less positive charges for a Fermi level below 0.34 eV. The state that is given lies 0.23 eV above it.", "In_Hf(+1) has a state in which atoms of the host have joined or left their sites to take the further holes, which isn't counted. It would lie under the less positive charges for a Fermi level below 0.79 eV. The state that is given lies 0.66 eV above it.", "In_Hf(+2) has a state in which atoms of the host have joined or left their sites to take the further holes, which isn't counted. It would lie under the less positive charges for a Fermi level below 0.59 eV.", "La_Hf(+1) has a state in which atoms of the host have joined or left their sites to take the further holes, which isn't counted. It would lie under the less positive charges for a Fermi level below 0.79 eV. The state that is given lies 0.49 eV above it.", "La_Hf(+2) has a state in which atoms of the host have joined or left their sites to take the further holes, which isn't counted. It would lie under the less positive charges for a Fermi level below 0.55 eV. The state that is given lies 0.54 eV above it.", "In HSE06 the host traps a hole by itself, 0.10 eV from the band's edge, so a further one that a defect holds no more than 0.05 eV deeper isn't counted."]}, "run_times": ["search of many r²SCAN relaxations, four at a time, in the small cell, 11 runs (96 atoms): 1,580 to 5,314 s each on 16 vCPUs (AMD EPYC).", "r²SCAN relaxation, in the main cell, 53 runs: 79 to 506 s each on 8 vCPUs (AMD EPYC, Intel Xeon).", "HSE06 band edges, in the primitive cell (12 atoms): 17 s on 32 vCPUs (AMD EPYC).", "r²SCAN band edges, in the primitive cell, 2 runs (12 atoms): 8 to 42 s each on 32 vCPUs (AMD EPYC).", "HSE06 relaxation, in the main cell, 42 runs: 7 to 39 s each on one H100.", "HSE06 relaxation, in the main cell, which ended unfinished: 23 s on one H100.", "r²SCAN relaxation, in the large cell: 94 s on 32 vCPUs (AMD EPYC).", "r²SCAN relaxation, in the large cell, 4 runs: 7 to 27 s each on one H100.", "PBE0 relaxation, in the main cell, 5 runs: 6 to 13 s each on one H100.", "PBE0 band edges, in the primitive cell (12 atoms): 15 s on 32 vCPUs (AMD EPYC)."]}